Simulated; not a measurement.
{"formula": "C14H11ErN2O11", "space_group": "P-1", "property": "effective masses", "method": {"name": "r²SCAN+rVV10 without spin–orbit coupling or phonons, as the bare bands' conductivity masses, averaged over each edge's carriers at 300 K", "program": "Our DFT code and BoltzTraP2 26.3.1"}, "notes": ["A carrier's mass is the harmonic mean over directions.", "The distance to the next band is the least at one k-point, among the states within 0.1 eV of the edge.", "A density-of-states mass gives the effective density of states at 300 K, and can lie under the conductivity mass where a band isn't parabolic.", "Real 4f levels, which are left out, can lie within the gap, and then take the place of a band edge.", "Values are capped at 50 mₑ. A heavier mass is only rough, and the interpolation's noise can make it far too light.", "Coordinates of k are in the reciprocal axes of the conventional cell.", "The remaining notes are on the crystal's structure and ground state.", "Er is calculated as trivalent, with its 4f electrons held in the core, so their moment and levels are left out. Its PAW file is pslibrary's, regenerated with an added f projector that was set by agreement with VASP.", "The gap in r²SCAN+rVV10 is usually too narrow, but the 4f levels that are left out, above all Pr's and Tb's, can really lie inside a wide gap, and make the real one narrower still."], "caution": "Some of these results are doubtful; see the notes after them.", "values": {"electron_mass_mₑ": 5.5, "electron_masses_by_direction_mₑ": {"at 22° from [01−1]": 3.2, "at 21° from [111]": 7.4, "at 22° from the normal to the bc plane": 11}, "electron_density_of_states_mass_mₑ": 5.3, "effective_density_of_conduction_states_at_300_K_per_cm3": 3.1e+20, "conduction_bottom_at": "zone-boundary point k = (0, 0, 0.5)", "distance_to_the_next_conduction_band_eV": 0.15, "hole_mass_mₑ": 44, "hole_masses_by_direction_mₑ": {"at 16° from the normal to the ac plane": 28, "at 13° from the normal to the bc plane": 39, "at 19° from c": "over 50"}, "hole_density_of_states_mass_mₑ": 16, "effective_density_of_valence_states_at_300_K_per_cm3": 1.6e+21, "valence_top_at": "zone-boundary point k = (0.5, 0.5, 0.5)", "distance_to_the_next_valence_band_eV": 0.03}, "structure": {"cell": {"a": 9.093, "b": 9.064, "c": 9.108, "alpha": 87.72, "beta": 86.6, "gamma": 86.47}, "sites": [["N", "2i", 0.124, 0.3664, 0.2689], ["N", "2i", 0.1694, 0.6236, 0.1486], ["H", "2i", 0.0226, 0.9409, 0.5874], ["H", "2i", 0.1019, 0.0378, 0.8145], ["H", "2i", 0.1587, 0.99, 0.0784], ["H", "2i", 0.2508, 0.8041, 0.6745], ["H", "2i", 0.3011, 0.1967, 0.9474], ["H", "2i", 0.329, 0.4858, 0.4616], ["H", "2i", 0.399, 0.1277, 0.0634], ["H", "2i", 0.4084, 0.1807, 0.6707], ["H", "2i", 0.3955, 0.635, 0.4001], ["H", "2i", 0.3911, 0.899, 0.4361], ["H", "2i", 0.5061, 0.8031, 0.5334], ["Er", "2i", 0.368, 0.4187, 0.1489], ["C", "2i", 0.0012, 0.4487, 0.2393], ["C", "2i", 0.0181, 0.8326, 0.6404], ["C", "2i", 0.0239, 0.1323, 0.8267], ["C", "2i", 0.0311, 0.6052, 0.2008], ["C", "2i", 0.0684, 0.2712, 0.7792], ["C", "2i", 0.1158, 0.2303, 0.3286], ["C", "2i", 0.1181, 0.8838, 0.114], ["C", "2i", 0.137, 0.6141, 0.7499], ["C", "2i", 0.1445, 0.7557, 0.6859], ["C", "2i", 0.2118, 0.7575, 0.1059], ["C", "2i", 0.2135, 0.2781, 0.6955], ["C", "2i", 0.261, 0.1522, 0.3644], ["C", "2i", 0.2735, 0.5467, 0.8174], ["C", "2i", 0.3666, 0.7635, 0.0393], ["O", "2i", 0.2321, 0.364, 0.5905], ["O", "2i", 0.2552, 0.4539, 0.9225], ["O", "2i", 0.2574, 0.0308, 0.4329], ["O", "2i", 0.3065, 0.1887, 0.0537], ["O", "2i", 0.3137, 0.1786, 0.7406], ["O", "2i", 0.3579, 0.5417, 0.3724], ["O", "2i", 0.3764, 0.2198, 0.3247], ["O", "2i", 0.3943, 0.5949, 0.7697], ["O", "2i", 0.4027, 0.8785, 0.9738], ["O", "2i", 0.4487, 0.6428, 0.0518], ["O", "2i", 0.4616, 0.8103, 0.4365]], "relaxed_in": "r²SCAN+rVV10", "starting_structure": "a measured one from the Crystallography Open Database"}, "ground_state": {"method": "r²SCAN+rVV10", "program": "our DFT code", "energy_above_hull_meV_per_atom": 158, "magnetic_order_without_4f_moments": "none"}, "notes_on_the_results": {"notes": ["Holes, whose edge lies at the zone-boundary point k = (0.5, 0.5, 0.5): 27.6 mₑ at 16° from the normal to the ac plane, 38.7 at 13° from the normal to the bc plane and 160 at 19° from c, with a harmonic mean of 44.0. Their density-of-states mass, with all bands and valleys, is 16.0 mₑ. At the edge's own wavevector, the next band lies 0.07 eV lower. Among the states within 0.1 eV of the edge, that vertical distance falls to about 0.03 eV.", "HSE06 puts the valence top at zone-boundary point k = (0, 0.5, 0.5), so the holes' masses may differ from these.", "The remaining notes are on the crystal's structure and ground state.", "Its volume ends 6% smaller than in the measured structure from which it began. The calculation leaves out thermal and zero-point expansion."], "on_the_method": {"known_error": "We have no test on bands as narrow as its electrons' and holes', whose masses depend strongly on the functional, and whose real carriers often hop as small polarons."}}, "run_times": {"this_property": ["Our DFT code, r²SCAN+rVV10 single point with band energies, 6 runs (78 atoms, 16 k-points): from 12 s (bands at 1 k-point) to 1.9 min (bands at 320 k-points) on 16 vCPUs (AMD EPYC), summing to 5.7 min.", "BoltzTraP2, band interpolation and Boltzmann transport (78 atoms, 12 bands, 338 irreducible k-points): 8 s on 4 vCPUs (Intel Xeon).", "Together these used 92 vCPU-minutes."]}}